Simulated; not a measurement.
{"formula": "NbSbO4", "space_group": "Pna2_1", "property": "infrared spectrum", "method": {"name": "r²SCAN, from the harmonic vibrations at Γ and the Born charges", "program": "dft", "known_error": "In our tests of r²SCAN on 200 measured infrared and Raman lines of 41 crystals, half of the frequencies were within 1.6% and nine in ten within 7%, soft ones worst, but no intensity was compared with a measurement."}, "notes": ["By symmetry, the optical modes are 18A2, seen in Raman spectra alone; and 17A1 + 17B1 + 17B2, seen in both Raman and infrared spectra.", "Only a few kinds of bond are examined in naming a mode's motion, so it may also stretch others.", "The lines are at their harmonic, transverse frequencies. Stability away from Γ wasn't calculated. Intensities are areas, averaged over directions and for a mole of the formula as it's written. A relative one has the largest as 100, and is null where symmetry forbids the line. Brackets give the direction of the field that is absorbed. Only the main shares of the kinetic energy are given.", "The values leave out spin–orbit coupling.", "The remaining notes are on the crystal's structure and ground state.", "The gap in r²SCAN is typically 20 to 30% too narrow, by our tests."], "values": {"infrared_active_lines": 51, "strongest_line_cm-1": 511, "its_intensity_km_per_mol": 1422, "total_intensity_km_per_mol": 11047, "highest_polar_longitudinal_frequency_cm-1": 908, "lines": [{"frequency_cm-1": 45, "symmetry": "A1 (∥ c)", "relative_intensity": 16, "raman_active": true, "kinetic_energy": "Sb 62%, O 20%, Nb 17%"}, {"frequency_cm-1": 48, "symmetry": "A2", "relative_intensity": null, "raman_active": true, "kinetic_energy": "Sb 52%, Nb 26%, O 22%"}, {"frequency_cm-1": 68, "symmetry": "B2 (∥ b)", "relative_intensity": 2, "raman_active": true, "kinetic_energy": "Sb 80%"}, {"frequency_cm-1": 91, "symmetry": "A2", "relative_intensity": null, "raman_active": true, "kinetic_energy": "Sb 80%"}, {"frequency_cm-1": 92, "symmetry": "A1 (∥ c)", "relative_intensity": 3, "raman_active": true, "kinetic_energy": "Nb 37%, Sb 34%, O 29%"}, {"frequency_cm-1": 94, "symmetry": "B1 (∥ a)", "relative_intensity": 0, "raman_active": true, "kinetic_energy": "Sb 44%, Nb 31%, O 25%"}, {"frequency_cm-1": 100, "symmetry": "A1 (∥ c)", "relative_intensity": 38, "raman_active": true, "kinetic_energy": "O 48%, Sb 29%, Nb 23%"}, {"frequency_cm-1": 110, "symmetry": "A2", "relative_intensity": null, "raman_active": true, "kinetic_energy": "Nb 52%, Sb 41%"}, {"frequency_cm-1": 119, "symmetry": "B1 (∥ a)", "relative_intensity": 0, "raman_active": true, "kinetic_energy": "O 85%"}, {"frequency_cm-1": 125, "symmetry": "B2 (∥ b)", "relative_intensity": 5, "raman_active": true, "kinetic_energy": "Nb 47%, Sb 43%"}, {"frequency_cm-1": 128, "symmetry": "A1 (∥ c)", "relative_intensity": 17, "raman_active": true, "kinetic_energy": "O 78%, Sb 16%"}, {"frequency_cm-1": 133, "symmetry": "B1 (∥ a)", "relative_intensity": 1, "raman_active": true, "kinetic_energy": "Sb 40%, Nb 38%, O 22%"}, {"frequency_cm-1": 143, "symmetry": "A2", "relative_intensity": null, "raman_active": true, "kinetic_energy": "Sb 52%, Nb 36%"}, {"frequency_cm-1": 148, "symmetry": "B1 (∥ a)", "relative_intensity": 9, "raman_active": true, "kinetic_energy": "O 49%, Sb 42%"}, {"frequency_cm-1": 151, "symmetry": "B2 (∥ b)", "relative_intensity": 16, "raman_active": true, "kinetic_energy": "O 55%, Sb 40%"}, {"frequency_cm-1": 169, "symmetry": "A2", "relative_intensity": null, "raman_active": true, "kinetic_energy": "O 77%"}, {"frequency_cm-1": 184, "symmetry": "B1 (∥ a)", "relative_intensity": 7, "raman_active": true, "kinetic_energy": "O 43%, Sb 30%, Nb 27%"}, {"frequency_cm-1": 196, "symmetry": "A1 (∥ c)", "relative_intensity": 1, "raman_active": true, "kinetic_energy": "Sb 62%, O 34%"}, {"frequency_cm-1": 197, "symmetry": "B2 (∥ b)", "relative_intensity": 43, "raman_active": true, "kinetic_energy": "O 54%, Sb 36%"}, {"frequency_cm-1": 200, "symmetry": "B1 (∥ a)", "relative_intensity": 12, "raman_active": true, "kinetic_energy": "Sb 56%, O 36%"}, {"frequency_cm-1": 201, "symmetry": "A1 (∥ c)", "relative_intensity": 0, "raman_active": true, "kinetic_energy": "O 81%, Nb 19%"}, {"frequency_cm-1": 211, "symmetry": "A2", "relative_intensity": null, "raman_active": true, "kinetic_energy": "O 69%, Sb 20%"}, {"frequency_cm-1": 222, "symmetry": "B2 (∥ b)", "relative_intensity": 10, "raman_active": true, "kinetic_energy": "Nb 45%, O 35%, Sb 20%"}, {"frequency_cm-1": 236, "symmetry": "B2 (∥ b)", "relative_intensity": 0, "raman_active": true, "kinetic_energy": "O 70%, Nb 20%"}, {"frequency_cm-1": 240, "symmetry": "A2", "relative_intensity": null, "raman_active": true, "kinetic_energy": "O 59%, Nb 27%"}, {"frequency_cm-1": 241, "symmetry": "A1 (∥ c)", "relative_intensity": 0, "raman_active": true, "kinetic_energy": "O 79%"}, {"frequency_cm-1": 247, "symmetry": "B1 (∥ a)", "relative_intensity": 28, "raman_active": true, "kinetic_energy": "O 63%, Nb 28%"}, {"frequency_cm-1": 247, "symmetry": "B2 (∥ b)", "relative_intensity": 2, "raman_active": true, "kinetic_energy": "O 69%, Nb 28%"}, {"frequency_cm-1": 260, "symmetry": "A2", "relative_intensity": null, "raman_active": true, "kinetic_energy": "O 52%, Nb 44%"}, {"frequency_cm-1": 264, "symmetry": "A1 (∥ c)", "relative_intensity": 2, "raman_active": true, "kinetic_energy": "O 80%, Nb 16%"}, {"frequency_cm-1": 267, "symmetry": "B1 (∥ a)", "relative_intensity": 12, "raman_active": true, "kinetic_energy": "O 92%"}, {"frequency_cm-1": 289, "symmetry": "A1 (∥ c)", "relative_intensity": 1, "raman_active": true, "kinetic_energy": "Nb 53%, O 36%"}, {"frequency_cm-1": 289, "symmetry": "B1 (∥ a)", "relative_intensity": 7, "raman_active": true, "kinetic_energy": "O 83%, Nb 15%"}, {"frequency_cm-1": 290, "symmetry": "B2 (∥ b)", "relative_intensity": 8, "raman_active": true, "kinetic_energy": "O 82%"}, {"frequency_cm-1": 307, "symmetry": "A1 (∥ c)", "relative_intensity": 9, "raman_active": true, "kinetic_energy": "O 73%, Sb 17%"}, {"frequency_cm-1": 317, "symmetry": "B1 (∥ a)", "relative_intensity": 36, "raman_active": true, "kinetic_energy": "O 48%, Nb 38%"}, {"frequency_cm-1": 330, "symmetry": "A2", "relative_intensity": null, "raman_active": true, "kinetic_energy": "O 76%, Nb 16%"}, {"frequency_cm-1": 335, "symmetry": "A2", "relative_intensity": null, "raman_active": true, "kinetic_energy": "O 80%"}, {"frequency_cm-1": 338, "symmetry": "A1 (∥ c)", "relative_intensity": 48, "raman_active": true, "kinetic_energy": "O 56%, Nb 41%", "motion": "stretches Nb–O"}, {"frequency_cm-1": 339, "symmetry": "B2 (∥ b)", "relative_intensity": 36, "raman_active": true, "kinetic_energy": "O 65%, Nb 28%"}, {"frequency_cm-1": 363, "symmetry": "A2", "relative_intensity": null, "raman_active": true, "kinetic_energy": "O 80%, Nb 17%"}, {"frequency_cm-1": 382, "symmetry": "A1 (∥ c)", "relative_intensity": 14, "raman_active": true, "kinetic_energy": "O 96%"}, {"frequency_cm-1": 384, "symmetry": "B1 (∥ a)", "relative_intensity": 9, "raman_active": true, "kinetic_energy": "O 90%"}, {"frequency_cm-1": 384, "symmetry": "B2 (∥ b)", "relative_intensity": 0, "raman_active": true, "kinetic_energy": "O 59%, Nb 38%"}, {"frequency_cm-1": 393, "symmetry": "B2 (∥ b)", "relative_intensity": 3, "raman_active": true, "kinetic_energy": "O 97%"}, {"frequency_cm-1": 406, "symmetry": "A2", "relative_intensity": null, "raman_active": true, "kinetic_energy": "O 91%"}, {"frequency_cm-1": 417, "symmetry": "B2 (∥ b)", "relative_intensity": 3, "raman_active": true, "kinetic_energy": "O 93%"}, {"frequency_cm-1": 418, "symmetry": "B1 (∥ a)", "relative_intensity": 6, "raman_active": true, "kinetic_energy": "O 84%", "motion": "stretches Nb–O"}, {"frequency_cm-1": 427, "symmetry": "A2", "relative_intensity": null, "raman_active": true, "kinetic_energy": "O 85%"}, {"frequency_cm-1": 479, "symmetry": "A1 (∥ c)", "relative_intensity": 2, "raman_active": true, "kinetic_energy": "O 93%"}, {"frequency_cm-1": 481, "symmetry": "B1 (∥ a)", "relative_intensity": 43, "raman_active": true, "kinetic_energy": "O 95%"}, {"frequency_cm-1": 483, "symmetry": "B2 (∥ b)", "relative_intensity": 33, "raman_active": true, "kinetic_energy": "O 98%", "motion": "stretches Nb–O"}, {"frequency_cm-1": 489, "symmetry": "A1 (∥ c)", "relative_intensity": 74, "raman_active": true, "kinetic_energy": "O 96%", "motion": "stretches Nb–O"}, {"frequency_cm-1": 508, "symmetry": "A2", "relative_intensity": null, "raman_active": true, "kinetic_energy": "O 96%", "motion": "stretches Nb–O"}, {"frequency_cm-1": 511, "symmetry": "B2 (∥ b)", "relative_intensity": 100, "raman_active": true, "kinetic_energy": "O 96%", "motion": "stretches Nb–O"}, {"frequency_cm-1": 531, "symmetry": "A2", "relative_intensity": null, "raman_active": true, "kinetic_energy": "O 91%", "motion": "stretches Nb–O"}, {"frequency_cm-1": 592, "symmetry": "A1 (∥ c)", "relative_intensity": 0, "raman_active": true, "kinetic_energy": "O 95%", "motion": "stretches Nb–O"}, {"frequency_cm-1": 594, "symmetry": "B1 (∥ a)", "relative_intensity": 37, "raman_active": true, "kinetic_energy": "O 94%", "motion": "stretches Nb–O"}, {"frequency_cm-1": 608, "symmetry": "A2", "relative_intensity": null, "raman_active": true, "kinetic_energy": "O 96%", "motion": "stretches Nb–O"}, {"frequency_cm-1": 613, "symmetry": "B2 (∥ b)", "relative_intensity": 8, "raman_active": true, "kinetic_energy": "O 94%", "motion": "stretches Nb–O"}, {"frequency_cm-1": 626, "symmetry": "A2", "relative_intensity": null, "raman_active": true, "kinetic_energy": "O 95%", "motion": "stretches Nb–O"}, {"frequency_cm-1": 651, "symmetry": "B2 (∥ b)", "relative_intensity": 8, "raman_active": true, "kinetic_energy": "O 93%", "motion": "stretches Nb–O"}, {"frequency_cm-1": 653, "symmetry": "B1 (∥ a)", "relative_intensity": 30, "raman_active": true, "kinetic_energy": "O 94%", "motion": "stretches Nb–O"}, {"frequency_cm-1": 693, "symmetry": "A1 (∥ c)", "relative_intensity": 7, "raman_active": true, "kinetic_energy": "O 85%", "motion": "stretches Nb–O"}, {"frequency_cm-1": 707, "symmetry": "B1 (∥ a)", "relative_intensity": 13, "raman_active": true, "kinetic_energy": "O 85%", "motion": "stretches Nb–O"}, {"frequency_cm-1": 745, "symmetry": "A1 (∥ c)", "relative_intensity": 13, "raman_active": true, "kinetic_energy": "O 98%", "motion": "stretches Nb–O"}, {"frequency_cm-1": 800, "symmetry": "B1 (∥ a)", "relative_intensity": 0, "raman_active": true, "kinetic_energy": "O 89%", "motion": "stretches Nb–O"}, {"frequency_cm-1": 899, "symmetry": "B2 (∥ b)", "relative_intensity": 3, "raman_active": true, "kinetic_energy": "O 98%", "motion": "stretches Nb–O"}, {"frequency_cm-1": 899, "symmetry": "A2", "relative_intensity": null, "raman_active": true, "kinetic_energy": "O 98%", "motion": "stretches Nb–O"}]}, "structure": {"cell": {"a": 5.567, "b": 4.93, "c": 11.915}, "sites": [["Nb", "4a", 0.1066, 0.014, 0], ["Sb", "4a", 0.0405, 0.4521, 0.253], ["O", "4a", 0.0768, 0.7025, 0.4361], ["O", "4a", 0.138, 0.2188, 0.5373], ["O", "4a", 0.1474, 0.8343, 0.8359], ["O", "4a", 0.1729, 0.1667, 0.1462]], "relaxed_in": "r²SCAN", "starting_structure": "a measured one from the Crystallography Open Database"}, "ground_state": {"method": "r²SCAN", "program": "dft", "energy_above_hull_meV_per_atom": 0, "magnetic_order": "none"}, "notes_on_the_results": {"notes": ["The Born charges, as means over directions and each element's atoms, are 7.49 for Nb, 4.27 for Sb and −2.94 for O. A line's dipole needn't follow from the mean Born charges, since their principal values run from 3.23 to 5.39 for Sb and from −6.26 to −1.02 for O."]}, "run_times": {"this_property": ["r²SCAN DFPT Γ-point phonons, permittivity and Born charges with their ground state (24 atoms, 24 k-points, further k-points of its own for the field's response): 3.2 min on 16 vCPUs (Intel Xeon).", "r²SCAN DFPT Γ-point phonons with their ground state (24 atoms, 120 k-points): 7.3 min on 16 vCPUs (Intel Xeon).", "Together these used 2.8 vCPU-hours."]}}